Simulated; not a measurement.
{"formula": "Ca2Ir2InSn3", "space_group": "Cm", "property": "Mössbauer parameters", "of": {"nucleus": "193Ir"}, "method": {"name": "r²SCAN", "program": "dft", "known_error": "These runs use's own PAW data, which differ from the ground state's."}, "notes": ["Spin–orbit coupling is left out, which can move the gradients at and beside Ir, In and Sn. In our tests it moved some heavy elements' by next to nothing, and Bi's in Bi₂Se₃ by over half."], "structure": {"cell": {"a": 10.799, "b": 4.354, "c": 7.58, "beta": 90.33}, "sites": [["Ca", "2a", 0, 0, 0], ["Ca", "2a", 0.1354, 0, 0.5013], ["Ir", "2a", 0.279, 0, 0.9974], ["Ir", "2a", 0.8549, 0, 0.5085], ["In", "2a", 0.4257, 0, 0.2985], ["Sn", "2a", 0.4218, 0, 0.7012], ["Sn", "2a", 0.7116, 0, 0.8014], ["Sn", "2a", 0.7183, 0, 0.2058]], "relaxed_in": "r²SCAN", "starting_structure": "a calculated one from the Open Quantum Materials Database"}, "values": {"sites": {"Ir1": {"isomer_shift_mm_per_s": -0.07, "quadrupole_splitting_mm_per_s": -1.48, "Vzz_1e21_V_per_m2": -9.44, "asymmetry": 0.33, "Vzz_axis": "along b"}, "Ir2": {"isomer_shift_mm_per_s": -0.04, "quadrupole_splitting_mm_per_s": -0.98, "Vzz_1e21_V_per_m2": -6.02, "asymmetry": 0.6, "Vzz_axis": "along b"}}, "mean_isomer_shift_mm_per_s": -0.05}, "ground_state": {"method": "r²SCAN", "program": "dft", "energy_above_hull_meV_per_atom": 0, "magnetic_order": "none"}, "notes_on_the_results": {"notes": ["The parameters are for atoms at rest. Velocities are for the γ ray of 73 keV. The splitting has the sign of eQVzz, for the ground level's tabulated quadrupole moment Q of +751 mb (Stone, IAEA, INDC(NDS)-0833, 2021). A site's number counts its element's sites in the structure's order.", "By Löwdin's projections in the DFT code, Ir1's d orbitals hold 8.25 electrons, and dxy + dx²−y² − (dxz + dyz)/2 − dz² is −0.01, with z along the axis of Vzz; Ir2's d orbitals hold 8.26 electrons, and dxy + dx²−y² − (dxz + dyz)/2 − dz² is −0.06, with z along the axis of Vzz. These counts move charge from anions to cations, so they compare only between sites with like neighbours, and to about 0.03 electron. A positive imbalance makes Vzz more positive, but uneven p orbitals, which aren't counted, often outweigh it.", "The isomer shift is against Ir metal, from the density at the nucleus by a straight line that is fitted to the measured shifts of 7 sites. So few sites make the known error itself unsure, and five of them are complex ions, which we calculated in salts of our own choice."]}, "run_times": {"this_property": ["r²SCAN single point with electric field gradients (8 atoms, 2,240 k-points): 39 s on 16 vCPUs (Intel Xeon).", "r²SCAN single point with electric field gradients on a coarser k-mesh as a check (8 atoms, 1,080 k-points): 3.7 min on 4 vCPUs (Intel Xeon).", "r²SCAN single point (8 atoms, 540 k-points): 21 s on 16 vCPUs (AMD EPYC).", "Together these used 31 vCPU-minutes."]}}